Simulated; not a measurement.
{"formula": "Ag3B6O10I", "space_group": "Pnma", "property": "Bader charges", "method": {"name": "r²SCAN, with Bader's analysis of the density", "program": "our DFT code", "known_error": "In our tests on over 100 crystals, our DFT code's and VASP's mean charges of an element differed by 0.01 e in the median, and by about 0.3 e at most, in perchlorates, where our DFT code's match a calculation with all the electrons."}, "notes": ["A Bader charge is not an oxidation state: in a salt it's usually smaller, and in an alloy it also counts how the atoms share the space.", "Our own script averages the atoms' charges, and gives any maximum of the density on a bond between two like atoms of a non-metal or metalloid to those atoms.", "The values leave out spin–orbit coupling.", "The remaining notes are on the crystal's structure and ground state.", "r²SCAN puts Cu's and Ag's filled d levels too high, so such a compound's gap is typically 0.8 to 1.5 eV too narrow, and can close."], "values": {"mean_charges_e": {"Ag": 0.56, "B": 2.44, "O": -1.61, "I": -0.17}, "mean_basin_volumes_Å3": {"Ag": 21.9, "B": 1.4, "O": 14.4, "I": 43.4}}, "structure": {"cell": {"a": 12.815, "b": 9.752, "c": 8.418}, "sites": [["Ag", "4c", 0.1149, 0.25, 0.0232], ["Ag", "8d", 0.0507, 0.1085, 0.3151], ["B", "4c", 0.1698, 0.25, 0.6268], ["B", "4c", 0.4732, 0.25, 0.8126], ["B", "8d", 0.1946, 0.618, 0.309], ["B", "8d", 0.2344, 0.0137, 0.5615], ["O", "4c", 0.0771, 0.25, 0.7228], ["O", "4c", 0.2637, 0.25, 0.7387], ["O", "8d", 0.0808, 0.6296, 0.3268], ["O", "8d", 0.1751, 0.1273, 0.5254], ["O", "8d", 0.213, 0.5065, 0.2013], ["O", "8d", 0.2443, 0.5959, 0.4618], ["I", "4c", 0.4124, 0.25, 0.3617]], "relaxed_in": "r²SCAN", "starting_structure": "a measured one from the Crystallography Open Database"}, "ground_state": {"method": "r²SCAN", "program": "our DFT code", "energy_above_hull_meV_per_atom": 0, "magnetic_order": "none"}, "run_times": {"this_property": ["Our DFT code, r²SCAN single point with Bader charges (80 atoms, 54 k-points): 83 s on 16 vCPUs (Intel Xeon)."]}}